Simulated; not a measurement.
{"material": "amorphous Al₆₁Hf₃₃Ti₆ oxide", "family": "amorphous high-κ oxides", "design": {"base": "Al", "second": "Ti", "second_percent": 6, "third": "Hf", "third_percent": 33, "fourth": null, "fourth_percent": 0, "nitrogen": 0}, "nominal_atomic_percent": {"Al": 22.63, "Hf": 12.24, "O": 62.89, "Ti": 2.23}, "method": "One cell of this glass, which learned potentials quenched from the melt and DFT then relaxed. One cell's values scatter about the glass's. Springs kept the hot anions from pairing. So fast a quench leaves more disorder than a real glass has, and the composition may really crystallise or unmix. VASP then calculated the cells in r²SCAN+rVV10 at one k-point, without spin. A cell counts as relaxed if no force is over 0.15 eV/Å. A learned potential proposes how the ions follow a strain or a field, and directions in which it slides are pinned. That can leave one cell's modulus a fifth too high. The moduli are Voigt's averages, an upper bound. Neighbours are counted within 1.32 times the cation's usual distance to its three nearest anions, and their means are over the cations. The mean bond length averages each kind of bond's median. The formation energy is from the elements' crystals and molecules, whose runs had their own cutoff and k-meshes, with no correction. The electrons' responses are plain r²SCAN's. The spectrum is of independent electrons on a finer mesh, with the empty bands raised by HSE06's shift. Tauc's line is fitted where α is 30,000 to 200,000 per cm, and no gap is given where it ends well below the cells' lowest transitions. The index is at 633 nm, from ε∞ in a finite field, with that spectrum's dispersion.", "check_against_measurements": {"summary": "Against measurements on dense films and bulk glasses of oxides and oxynitrides, this method's mean error, and its root-mean-square error in a change, were: density 1% low and 5% (45 cases); Young's modulus 18% low and 21% (29 cases); index 1% high and 3% (34 cases); dielectric constant κ 3% low and 37% (76 cases); Tauc gap 13% low and 23% (31 cases, and 1 with no value). Over amorphous materials of all sorts, they were 1% high and 2% for 50 bond lengths, and 1% high and 13% for 53 coordination numbers. No formation energy or thermal conductivity was compared.", "properties": {"density": {"bar": "met", "least_change_taken_as_resolved": "12%"}, "Young's modulus": {"bar": "missed, with an error in a change of 21% (23% among films), against a bar of 11% and 64% for predicting no change", "least_change_taken_as_resolved": "26%"}, "refractive index": {"bar": "missed, with an error in a change of 4.1% among films, against a bar of 3.5% and 19% for predicting no change", "least_change_taken_as_resolved": "7%"}, "dielectric constant κ": {"bar": "missed, with an error in a change of 37% (45% among films), against a bar of 15% and 90% for predicting no change", "least_change_taken_as_resolved": "57%"}, "Tauc gap": {"bar": "missed, with an error in a change of 23%, against a bar of 9% and 39% for predicting no change", "least_change_taken_as_resolved": "26%"}, "mean bond length": {"bar": "missed, with an error in a change of 2.7% among films, against a bar of 2% and 22% for predicting no change", "least_change_taken_as_resolved": "4%"}, "mean coordination number": {"bar": "missed, with an error in a change of 13% (15% among films), against a bar of 10% and 69% for predicting no change", "least_change_taken_as_resolved": "17%"}}}, "atoms_in_the_cell": {"Al": 22, "Hf": 12, "O": 61, "Ti": 2}, "density_g_per_cm3": 5.872, "youngs_modulus_gpa": 160.829, "mean_coordination": 5.361, "mean_bond_length_angstrom": 1.946, "formation_energy_ev_per_atom": -3.407, "static_dielectric_constant": 13.791, "refractive_index": 1.898, "tauc_gap_ev": 4.198, "bulk_modulus_gpa": 133.519, "shear_modulus_gpa": 61.893, "electronic_dielectric_constant": 3.514, "hse06_gap_between_levels_at_gamma_ev": 4.118, "failures": [], "structure_from_the_learned_potential": {"cubic_cell_side_angstrom": 10.26, "positions_angstrom": {"Al": [[7.702, 1.75, 4.667], [8.813, 2.265, 2.075], [4.733, 1.855, 8.295], [6.564, 2.705, 0.393], [0.414, 0.551, 3.763], [9.88, 2.322, 6.335], [4.648, 8.637, 1.152], [7.488, 2.007, 7.578], [1.568, 2.674, 1.698], [4.146, 1.594, 1.234], [2.262, 5.465, 2.21], [5.596, 10.027, 6.116], [0.014, 4.496, 4.021], [0.83, 4.685, 6.991], [7.253, 9.708, 3.364], [7.667, 4.937, 2.834], [2.642, 0.591, 6.185], [6.583, 4.176, 5.713], [6.478, 4.768, 8.663], [6.167, 7.805, 8.419], [4.989, 5.421, 1.018], [7.222, 7.659, 1.148]], "Hf": [[1.819, 6.567, 9.789], [3.54, 8.949, 8.53], [4.674, 3.546, 3.447], [4.521, 6.863, 4.341], [9.072, 7.159, 8.484], [1.47, 7.393, 6.392], [9.212, 4.099, 9.697], [8.18, 7.282, 5.264], [0.099, 9.939, 7.572], [3.853, 5.079, 7.343], [1.718, 2.458, 8.88], [10.04, 7.678, 2.604]], "O": [[3.95, 8.039, 2.781], [0.677, 0.576, 9.413], [8.838, 3.627, 3.395], [3.226, 5.325, 0.719], [6.459, 9.097, 1.924], [4.923, 5.106, 5.456], [10.095, 6.123, 6.918], [8.331, 1.327, 0.538], [6.129, 2.829, 4.601], [9.179, 8.78, 1.151], [5.848, 3.819, 7.326], [8.016, 3.723, 1.171], [5.874, 4.973, 2.596], [1.974, 0.73, 4.52], [5.519, 7.025, 1.039], [8.0, 2.925, 6.111], [1.226, 1.501, 6.942], [8.214, 6.49, 2.128], [8.859, 9.325, 8.845], [5.125, 8.683, 7.162], [2.893, 7.88, 4.948], [7.517, 7.567, 7.124], [10.068, 5.932, 9.887], [6.005, 1.107, 7.295], [9.532, 1.257, 4.889], [3.526, 3.126, 7.952], [10.193, 3.382, 7.971], [9.906, 8.491, 6.191], [5.236, 1.654, 9.958], [0.248, 1.555, 2.278], [0.572, 3.225, 0.242], [3.867, 10.241, 1.962], [2.979, 7.032, 7.91], [1.278, 6.768, 1.615], [2.256, 5.447, 6.091], [6.891, 0.132, 5.008], [4.112, 0.059, 5.188], [3.445, 0.688, 7.944], [6.278, 7.78, 4.596], [2.673, 2.03, 0.338], [5.234, 8.954, 9.612], [7.821, 1.139, 2.999], [1.09, 9.212, 3.145], [0.763, 7.969, 8.587], [1.13, 4.203, 2.662], [7.499, 2.938, 9.054], [8.657, 8.684, 3.808], [1.926, 4.808, 8.536], [5.554, 2.488, 1.937], [8.112, 5.283, 8.436], [5.368, 6.148, 8.305], [7.564, 5.377, 4.764], [2.031, 9.321, 6.896], [0.391, 3.729, 5.531], [2.984, 8.21, 0.074], [3.144, 2.536, 2.657], [3.512, 5.324, 3.376], [8.965, 1.104, 7.394], [5.753, 4.314, 10.191], [7.433, 7.436, 9.684], [10.099, 6.298, 4.152]], "Ti": [[9.394, 10.237, 0.059], [3.033, 9.527, 3.594]]}}, "structure_relaxed_by_dft": {"cubic_cell_side_angstrom": 10.249, "positions_angstrom": {"Al": [[7.701, 1.755, 4.664], [8.802, 2.26, 2.076], [4.717, 1.852, 8.293], [6.561, 2.691, 0.398], [0.396, 0.539, 3.764], [9.865, 2.325, 6.341], [4.654, 8.637, 1.144], [7.475, 1.997, 7.578], [1.561, 2.668, 1.696], [4.141, 1.602, 1.244], [2.261, 5.459, 2.2], [5.598, 10.018, 6.111], [0.013, 4.491, 4.017], [0.833, 4.68, 6.982], [7.241, 9.689, 3.381], [7.658, 4.928, 2.83], [2.64, 0.582, 6.186], [6.581, 4.179, 5.717], [6.469, 4.762, 8.659], [6.169, 7.8, 8.406], [4.983, 5.419, 1.019], [7.222, 7.66, 1.149]], "Hf": [[1.815, 6.557, 9.77], [3.535, 8.931, 8.514], [4.672, 3.545, 3.454], [4.535, 6.866, 4.322], [9.061, 7.144, 8.485], [1.474, 7.378, 6.36], [9.199, 4.092, 9.69], [8.197, 7.281, 5.255], [0.097, 9.916, 7.554], [3.852, 5.071, 7.339], [1.709, 2.432, 8.873], [10.029, 7.67, 2.585]], "O": [[3.956, 8.038, 2.774], [0.664, 0.56, 9.409], [8.821, 3.619, 3.406], [3.221, 5.315, 0.706], [6.46, 9.092, 1.929], [4.919, 5.11, 5.444], [10.087, 6.119, 6.912], [8.301, 1.336, 0.533], [6.136, 2.834, 4.597], [9.148, 8.748, 1.124], [5.825, 3.821, 7.321], [8.012, 3.723, 1.178], [5.87, 4.974, 2.601], [1.955, 0.702, 4.533], [5.517, 7.021, 1.04], [7.992, 2.925, 6.121], [1.216, 1.486, 6.94], [8.209, 6.486, 2.134], [8.832, 9.307, 8.821], [5.121, 8.671, 7.147], [2.891, 7.881, 4.922], [7.517, 7.56, 7.11], [10.062, 5.922, 9.881], [5.987, 1.105, 7.295], [9.521, 1.256, 4.902], [3.51, 3.114, 7.925], [10.184, 3.376, 7.963], [9.901, 8.481, 6.163], [5.224, 1.655, 9.954], [0.244, 1.558, 2.292], [0.563, 3.211, 0.245], [3.865, 10.227, 1.949], [2.972, 7.018, 7.892], [1.284, 6.765, 1.607], [2.258, 5.438, 6.075], [6.903, 0.137, 5.023], [4.114, 0.083, 5.192], [3.422, 0.687, 7.959], [6.293, 7.799, 4.569], [2.666, 2.016, 0.337], [5.241, 8.945, 9.595], [7.816, 1.129, 3.0], [1.091, 9.213, 3.11], [0.755, 7.969, 8.579], [1.12, 4.204, 2.654], [7.484, 2.942, 9.041], [8.672, 8.693, 3.801], [1.923, 4.802, 8.521], [5.553, 2.494, 1.942], [8.103, 5.272, 8.423], [5.364, 6.148, 8.296], [7.557, 5.377, 4.768], [2.033, 9.3, 6.892], [0.394, 3.723, 5.526], [2.987, 8.205, 0.066], [3.135, 2.541, 2.653], [3.518, 5.329, 3.358], [8.955, 1.106, 7.411], [5.755, 4.311, 10.19], [7.423, 7.417, 9.676], [10.093, 6.297, 4.149]], "Ti": [[9.358, 10.219, 0.042], [3.023, 9.513, 3.583]]}}, "run_times": ["melt and quench on the learned potential PET-MAD-S 1.6 (with VASP's single points, to correct its pressure), 6 runs (97 to 100 atoms): 6,306 to 8,208 s each on 4 vCPUs (AMD EPYC).", "r²SCAN+rVV10 relaxation in VASP, 6 runs (97 to 100 atoms): 224 to 560 s each on 16 vCPUs (AMD EPYC, Intel Xeon).", "r²SCAN response to a field in VASP, 4 runs (97 to 100 atoms): 687 to 1,494 s each on 16 vCPUs (AMD EPYC, Intel Xeon).", "r²SCAN+rVV10 force constants in VASP, 4 runs (97 to 100 atoms): 517 to 817 s each on 16 vCPUs (AMD EPYC, Intel Xeon).", "r²SCAN+rVV10 elastic constants in VASP, 6 runs (97 to 100 atoms): 1,036 to 1,247 s each on 16 vCPUs (AMD EPYC, Intel Xeon).", "HSE06 levels in VASP, 4 runs (97 to 100 atoms): 128 to 271 s each on 16 vCPUs (AMD EPYC, Intel Xeon).", "r²SCAN optical spectrum in VASP, 4 runs (97 to 100 atoms): 459 to 897 s each on 16 vCPUs (AMD EPYC, Intel Xeon)."]}